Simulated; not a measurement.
{"formula": "Cu2FeO4", "space_group": "Pm", "property": "Bader charges", "method": {"name": "r²SCAN+U (U = 3 eV on Cu and 2.5 eV on Fe), with Bader's analysis of the density", "program": "our DFT code", "known_error": "In our tests on over 100 crystals, our DFT code's and VASP's mean charges of an element differed by 0.01 e in the median, and by about 0.3 e at most, in perchlorates, where our DFT code's match a calculation with all the electrons."}, "notes": ["Sites are numbered by element in the order of the structure's list, and are given only where an element's atoms differ by 0.05 e or more.", "A Bader charge is not an oxidation state: in a salt it's usually smaller, and in an alloy it also counts how the atoms share the space.", "Our own script averages the atoms' charges, and gives any maximum of the density on a bond between two like atoms of a non-metal or metalloid to those atoms.", "The remaining notes are on the crystal's structure and ground state.", "In our tests on ten oxides and oxychlorides of divalent Cu, the gap in r²SCAN with a U missed measured ones by 0.4 eV on average, and was from 1.0 too narrow to 0.4 too wide.", "r²SCAN+U can choose the wrong magnetic order, or give one to a crystal that really has none.", "Where Cu is beyond divalent, the gap and the moments can be false: r²SCAN with a U gave both to LaCuO₃, whose films are paramagnetic metals (Wang et al., arXiv:2504.07369, 2025).", "With a U, an order of the d orbitals can distort a crystal far more than it really does."], "values": {"mean_charges_e": {"Cu": 1.31, "Fe": 1.93, "O": -1.14}, "charges_of_unlike_sites_e": {"Cu1": 1.25, "Cu2": 1.25, "Cu3": 1.24, "Cu4": 1.25, "Cu5": 1.37, "Cu6": 1.38, "O1": -1.09, "O2": -1.09, "O3": -1.09, "O4": -1.11, "O5": -1.09, "O6": -1.09, "O7": -1.1, "O8": -1.09, "O9": -1.18, "O10": -1.18, "O11": -1.19, "O12": -1.18}, "mean_basin_volumes_Å3": {"Cu": 9.1, "Fe": 7.3, "O": 11.5}}, "structure": {"cell": {"a": 6.071, "b": 6.135, "c": 7.694, "beta": 90.15}, "sites": [["Cu", "1a", 0, 0, 0], ["Cu", "1a", 0.4961, 0, 0.7704], ["Cu", "1b", 0.0033, 0.5, 0.2733], ["Cu", "1b", 0.5059, 0.5, 0.4854], ["Cu", "2c", 0.5017, 0.2497, 0.1358], ["Cu", "2c", 0.9971, 0.2516, 0.638], ["Fe", "1a", 0.2455, 0, 0.3858], ["Fe", "1a", 0.7496, 0, 0.3852], ["Fe", "1b", 0.2471, 0.5, 0.8834], ["Fe", "1b", 0.7473, 0.5, 0.8868], ["O", "1a", 0.2143, 0, 0.6439], ["O", "1a", 0.2837, 0, 0.1292], ["O", "1a", 0.7174, 0, 0.1255], ["O", "1a", 0.7839, 0, 0.6459], ["O", "1b", 0.2135, 0.5, 0.6274], ["O", "1b", 0.2851, 0.5, 0.1445], ["O", "1b", 0.7172, 0.5, 0.1485], ["O", "1b", 0.778, 0.5, 0.6265], ["O", "2c", 0.4969, 0.2124, 0.393], ["O", "2c", 0.4982, 0.2838, 0.8803], ["O", "2c", 0.9981, 0.2155, 0.3803], ["O", "2c", 0.9984, 0.2839, 0.8945]], "relaxed_in": "r²SCAN+U (U = 3 eV on Cu and 2.5 eV on Fe)", "starting_structure": "a calculated one, made by putting other elements into a structure from the Materials Project or the Crystallography Open Database and relaxing it with the learned potential PET-OMat"}, "ground_state": {"method": "r²SCAN+U", "program": "our DFT code", "energy_above_hull_meV_per_atom": 110, "magnetic_order": "antiferromagnetic"}, "notes_on_the_results": {"notes": ["The remaining notes are on the crystal's structure and ground state.", "The crystal's structure is within 0.1 Å of space group Imma.", "The crystal's relaxation began in space group Imma with 14 atoms in the primitive cell, and didn't keep that symmetry.", "Another structure of this formula, one from Alexandria in space group I4_1/amd, lies 11 meV per atom below the crystal."]}, "run_times": {"this_property": ["Our DFT code, r²SCAN+U single point with Bader charges (56 atoms, 90 k-points, spin-polarised): 11 min on 16 vCPUs (AMD EPYC)."]}}